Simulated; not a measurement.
{"formula": "BiGeTe3", "space_group": "P-31m", "property": "lattice thermal conductivity", "of": {"temperature_K": 600}, "method": {"name": "the phonons' Boltzmann equation with three-phonon, four-phonon and isotope scattering, and wave-like tunnelling between branches, on forces from r²SCAN+rVV10", "program": "The DFT code, phono3py 4.13 and FourPhonon 1.3, with our own scripts for the force constants", "known_error": "In our test of r²SCAN+rVV10 near 300 K on 14 crystals of layers or chains, and none of molecules, it was typically a factor of 1.4 from the measured value, and mostly too high."}, "notes": ["The crystal is taken as perfectly ordered, and any mixing of its elements on one kind of site, as in a solid solution, would usually lower the conductivity, and greatly if their masses differ widely.", "The conductivity is a mean over directions, for the perfect lattice as it is at 0 K, whether or not that survives to this temperature.", "The force constants were fitted to the forces in 96 randomly displaced supercells, with Born charges found by perturbation theory with r²SCAN.", "Across weak bonds the value is the least sure: in three layered crystals, other random supercells moved it by 11 to 24%, and the ratio of the best direction to the worst by up to 37%.", "The strongest bonds set the cubic forces' share, which says little of a loosely held atom.", "The carriers' medians are weighted by the heat that each mode carries, and that of the free path needn't be the product of the other two. These medians follow whichever modes still carry the heat, so more scattering can raise them.", "The carriers' speed along a direction is only its part that way, and the figures that name no direction are of the mean.", "Branches are counted from the lowest at each wavevector.", "The phonons' mesh has 891 wavevectors, and a listed mode's share of the heat is that of all its equivalent wavevectors together. The modes nearest Γ also stand for the longer waves that the mesh misses, so their shares, and those of the lowest frequencies, depend on the mesh.", "Tunnelling between branches is in the conductivity, and is left out of the shares of the heat and of the medians.", "The grains' walls are taken to scatter every phonon. The values by axis within one grain have the bulk crystal's tunnelling.", "Wavevectors q are in the reciprocal axes of the conventional cell.", "The vibrations are calculated without spin–orbit coupling, which can shift them with such heavy atoms.", "The remaining notes are on the crystal's structure and ground state.", "Without spin–orbit coupling, the gap in r²SCAN+rVV10 of a compound of Pb, Bi or Po can be far wider than the real one, as it is in PbTe and Bi₂Te₃.", "With spin–orbit coupling a gap in r²SCAN+rVV10 is usually too narrow, so it needn't be nearer the real one than the gap without."], "values": {"conductivity_W_per_m_K": 0.97, "conductivity_by_axis_W_per_m_K": {"a": 1.2, "b": 1.2, "c": 0.45}, "isotopically_pure_conductivity_W_per_m_K": 0.97, "conductivity_in_100_nm_grains_W_per_m_K": 0.75, "conductivity_by_axis_within_one_100_nm_grain_W_per_m_K": {"a": 0.97, "b": 0.97, "c": 0.33}, "frequency_below_which_heat_is_carried_in_100_nm_grains_cm-1": {"50%": 29, "90%": 59}, "percent_of_heat_by_the_lowest_three_branches_in_100_nm_grains": 55, "lattice_thermal_diffusivity_mm2_per_s": 0.8, "isochoric_heat_capacity_MJ_per_m3_K": 1.21, "heat_carriers": {"median_free_path_nm": 22, "median_speed_km_per_s": 1.4, "median_lifetime_ps": 13, "percent_of_heat_capacity_that_carries_half_the_heat": 1.2}, "heat_carriers_along_the_best_direction": {"median_speed_km_per_s": 1.1, "median_lifetime_ps": 12, "percent_of_heat_capacity_that_carries_half_the_heat": 0.78}, "heat_carriers_along_the_worst_direction": {"median_speed_km_per_s": 0.83, "median_lifetime_ps": 26, "percent_of_heat_capacity_that_carries_half_the_heat": 0.26}, "frequency_below_which_heat_is_carried_cm-1": {"50%": 22, "90%": 55}, "percent_of_heat_by_frequency_cm-1": {"0 to 10": 8, "10 to 20": 34, "20 to 30": 21, "30 to 40": 11, "40 to 50": 12, "50 to 60": 7, "60 to 70": 1, "70 to 80": 1, "80 to 90": 2, "over 90": 4}, "percent_of_heat_by_branch": {"1": 23, "2": 19, "3": 20, "4": 18, "5": 5, "6": 3, "7 to 30": 12}, "modes_that_carry_the_most_heat": [{"branch": 3, "at": "q = (1/9, 0, 1/11)", "equivalent_wavevectors": 12, "frequency_cm-1": 19, "speed_km_per_s": 2.7, "lifetime_ps": 26, "percent_of_heat": 6.0}, {"branch": 3, "at": "q = (1/9, 0, 0)", "equivalent_wavevectors": 6, "frequency_cm-1": 18, "speed_km_per_s": 2.9, "lifetime_ps": 37, "percent_of_heat": 5.9}, {"branch": 2, "at": "q = (1/9, 0, 1/11)", "equivalent_wavevectors": 12, "frequency_cm-1": 11, "speed_km_per_s": 1.8, "lifetime_ps": 42, "percent_of_heat": 4.3}, {"branch": 1, "at": "q = (1/9, 0, 1/11)", "equivalent_wavevectors": 12, "frequency_cm-1": 9, "speed_km_per_s": 1.4, "lifetime_ps": 56, "percent_of_heat": 3.5}, {"branch": 2, "at": "q = (1/9, 0, 0)", "equivalent_wavevectors": 6, "frequency_cm-1": 11, "speed_km_per_s": 1.8, "lifetime_ps": 35, "percent_of_heat": 2.2}, {"branch": 3, "at": "q = (1/9, 0, 2/11)", "equivalent_wavevectors": 12, "frequency_cm-1": 22, "speed_km_per_s": 2.1, "lifetime_ps": 19, "percent_of_heat": 2.1}, {"branch": 3, "at": "q = (0, 0, 1/11)", "equivalent_wavevectors": 2, "frequency_cm-1": 8, "speed_km_per_s": 2.0, "lifetime_ps": 110, "percent_of_heat": 1.9}, {"branch": 1, "at": "q = (1/9, 0, 2/11)", "equivalent_wavevectors": 12, "frequency_cm-1": 13, "speed_km_per_s": 1.5, "lifetime_ps": 36, "percent_of_heat": 1.9}], "heat_capacity_weighted_anharmonic_linewidth_percent_of_frequency": 3.9, "that_linewidth_without_four_phonon_scattering_percent": 2.6, "cubic_forces_at_classical_thermal_displacements_percent_of_harmonic": 28, "four_phonon_percent_of_heat_carrying_phonons_scattering": 15, "tunnelling_percent_of_conductivity": 11}, "structure": {"cell": {"a": 7.359, "c": 7.258}, "sites": [["Bi", "2c", "1/3", "2/3", 0], ["Ge", "2e", 0, 0, 0.1661], ["Te", "6k", 0.3349, 0, 0.277]], "relaxed_in": "r²SCAN+rVV10", "starting_structure": "a calculated one, made by putting other elements into a structure from the Materials Project or the Crystallography Open Database and relaxing it with the learned potential PET-OMat"}, "ground_state": {"method": "r²SCAN+rVV10", "program": "dft", "energy_above_hull_meV_per_atom": 0, "magnetic_order": "none"}, "notes_on_the_results": {"notes": ["The conductivity would be 19% higher without four-phonon scattering, and 2% lower in the relaxation-time approximation.", "Our own correction for the longest sound waves, which phono3py's mesh samples poorly, gives 10% of the conductivity.", "Tunnelling isn't calculated again for the mean values without four-phonon scattering, with one isotope of each element and in grains, but is held at 0.10 W/(m K).", "By the fitted force constants, the lowest optical mode at Γ is 23 cm⁻¹, with 50% of its kinetic energy on Bi and 50% on Te; and the lowest mode of the waves that double the cell, at A, is 16 cm⁻¹, moving the atoms mostly perpendicular to c, with 52% of its kinetic energy on Te, 37% on Bi and 11% on Ge. Under 40 cm⁻¹ the fit can be off by tens of cm⁻¹, and can hide a weak instability.", "A separate calculation of its harmonic spectrum, by frozen waves, found no imaginary mode at its own wavevectors."]}, "run_times": {"this_property": ["Drawing of randomly displaced supercells: 1 s on 4 vCPUs (AMD EPYC).", "r²SCAN+rVV10 single point, 100 runs: from 9 s (30 atoms, 2×2×2 k-mesh) to 33 s (50 atoms, 12 k-points) on 16 vCPUs (AMD EPYC), summing to 30 min.", "r²SCAN DFPT permittivity and Born charges with their ground state (10 atoms, 5×5×5 k-mesh, further k-points of its own for the field's response): 67 s on 16 vCPUs (AMD EPYC).", "phono3py and FourPhonon, phonon Boltzmann transport with three-phonon scattering and randomly sampled four-phonon processes, after a fit of force constants to given forces (10 atoms, 891 three-phonon q-points): 3.7 min on 16 vCPUs (Intel Xeon).", "Together these used 9.2 vCPU-hours."]}}